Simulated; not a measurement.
{"formula": "CaAl2Se2S2", "space_group": "Cccm", "property": "effective masses", "method": {"name": "r²SCAN without spin–orbit coupling or phonons, as the bare bands' conductivity masses, averaged over each edge's carriers at 300 K", "program": "The DFT code and BoltzTraP2 26.3.1", "known_error": "In our tests against HSE06 with spin–orbit coupling, r²SCAN's mean masses were 8% off for the electrons of 12 semiconductors and 13% off for the holes of nine, which were mostly too light."}, "notes": ["A carrier's mass is the harmonic mean over directions.", "The distance to the next band is the least at one k-point, among the states within 0.1 eV of the edge.", "Coordinates of k are in the reciprocal axes of the conventional cell.", "The remaining notes are on the crystal's structure and ground state.", "The gap in r²SCAN is typically 20 to 30% too narrow, by our tests."], "values": {"electron_mass_mₑ": 0.74, "electron_masses_by_direction_mₑ": {"along b": 0.53, "along a": 0.62, "along c": 1.9}, "electron_density_of_states_mass_mₑ": 1.2, "effective_density_of_conduction_states_at_300_K_per_cm3": 3.3e+19, "conduction_bottom_at": "Γ", "distance_to_the_next_conduction_band_eV": 0.17, "hole_mass_mₑ": 0.79, "hole_masses_by_direction_mₑ": {"along c": 0.37, "along a": 1.5, "along b": 2.2}, "hole_density_of_states_mass_mₑ": 1.6, "effective_density_of_valence_states_at_300_K_per_cm3": 5e+19, "valence_top_at": "near k = (0, 0.46, 0)", "distance_to_the_next_valence_band_eV": 0.12}, "structure": {"cell": {"a": 6.097, "b": 10.327, "c": 10.559}, "sites": [["Ca", "4a", 0, 0, 0.25], ["Al", "8l", 0.0075, 0.2639, 0], ["Se", "8k", 0.25, 0.25, 0.3289], ["S", "8l", 0.227, 0.0849, 0]], "relaxed_in": "r²SCAN", "starting_structure": "a calculated one, made by putting other elements into a structure from the Materials Project or the Crystallography Open Database and relaxing it with the learned potential PET-OMat"}, "ground_state": {"method": "r²SCAN", "program": "dft", "energy_above_hull_meV_per_atom": 15, "magnetic_order": "none"}, "run_times": {"this_property": ["r²SCAN single point with band energies, 2 runs (14 atoms, 32 k-points): 11 s (bands at 2 k-points) and 25 s (bands at 40 k-points) on 4 vCPUs (AMD EPYC).", "r²SCAN single point with band energies, 5 runs (14 atoms, 32 k-points): from 14 s (bands at 248 k-points) to 20 s (bands at 320 k-points) on 16 vCPUs (AMD EPYC), summing to 84 s.", "BoltzTraP2, band interpolation and Boltzmann transport (14 atoms, 6 bands, 733 irreducible k-points): 19 s on 4 vCPUs (AMD EPYC).", "Together these used 26 vCPU-minutes."]}}